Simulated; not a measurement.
{"formula": "C14H13CuN2O6P", "space_group": "P-1", "property": "Bader charges", "method": {"name": "r²SCAN+rVV10, with Bader's analysis of the density", "program": "our DFT code", "known_error": "In our tests on over 100 crystals, our DFT code's and VASP's mean charges of an element differed by 0.01 e in the median, and by about 0.3 e at most, in perchlorates, where our DFT code's match a calculation with all the electrons."}, "notes": ["Sites are numbered by element in the order of the structure's list, and are given only where an element's atoms differ by 0.05 e or more.", "A Bader charge is not an oxidation state: in a salt it's usually smaller, and in an alloy it also counts how the atoms share the space.", "Our own script averages the atoms' charges, and gives any maximum of the density on a bond between two like atoms of a non-metal or metalloid to those atoms.", "The remaining notes are on the crystal's structure and ground state.", "r²SCAN binds monovalent Cu in oxides too weakly against divalent Cu and the metal, by about 0.1 eV for each Cu atom in our test against measurement. So it makes Cu₂O unstable against CuO and Cu, though the real one is stable.", "Without a U, the gap in r²SCAN+rVV10 of a compound with moments on an open d shell can be several times too narrow.", "r²SCAN+rVV10 can choose the wrong magnetic order, or give one to a crystal that really has none."], "caution": "The crystal's structure or ground state is in some doubt; see the notes after the results.", "structure": {"cell": {"a": 7.883, "b": 8.589, "c": 11.898, "alpha": 109.95, "beta": 102.96, "gamma": 104.13}, "sites": [["N", "2i", 0.0228, 0.3302, 0.289], ["N", "2i", 0.1809, 0.8741, 0.6326], ["H", "2i", 0.0306, 0.8319, 0.2873], ["H", "2i", 0.057, 0.4029, 0.1458], ["H", "2i", 0.1582, 0.0361, 0.2115], ["H", "2i", 0.2563, 0.4263, 0.7646], ["H", "2i", 0.3245, 0.0583, 0.4474], ["H", "2i", 0.2892, 0.5258, 0.0217], ["H", "2i", 0.3622, 0.6417, 0.2809], ["H", "2i", 0.3585, 0.0439, 0.2167], ["H", "2i", 0.3572, 0.1691, 0.0863], ["H", "2i", 0.4166, 0.0769, 0.6714], ["H", "2i", 0.4464, 0.6235, 0.6912], ["H", "2i", 0.4449, 0.3936, 0.1097], ["H", "2i", 0.4896, 0.7029, 0.5129], ["Cu", "2i", 0.2237, 0.8603, 0.8013], ["C", "2i", 0.0183, 0.7518, 0.546], ["C", "2i", 0.0434, 0.2705, 0.5809], ["C", "2i", 0.0715, 0.8443, 0.3843], ["C", "2i", 0.0908, 0.3593, 0.4118], ["C", "2i", 0.119, 0.4297, 0.2446], ["C", "2i", 0.2045, 0.2252, 0.9418], ["C", "2i", 0.2144, 0.4085, 0.6665], ["C", "2i", 0.236, 0.9702, 0.4744], ["C", "2i", 0.2589, 0.494, 0.4974], ["C", "2i", 0.2875, 0.9812, 0.5981], ["C", "2i", 0.2896, 0.5652, 0.3227], ["C", "2i", 0.3171, 0.5173, 0.6267], ["C", "2i", 0.3591, 0.5985, 0.4489], ["C", "2i", 0.3854, 0.2566, 0.039], ["P", "2i", 0.4389, 0.7893, 0.029], ["O", "2i", 0.1029, 0.0674, 0.869], ["O", "2i", 0.1632, 0.3569, 0.9374], ["O", "2i", 0.2685, 0.7638, 0.9259], ["O", "2i", 0.2887, 0.1032, 0.263], ["O", "2i", 0.3874, 0.6545, 0.0873], ["O", "2i", 0.4761, 0.0257, 0.8625]], "relaxed_in": "r²SCAN+rVV10", "starting_structure": "a measured one from the Crystallography Open Database"}, "values": {"mean_charges_e": {"N": -1.32, "H": 0.23, "Cu": 1.23, "C": 0.22, "P": 3.66, "O": -1.38}, "charges_of_unlike_sites_e": {"H1": 0.15, "H2": 0.15, "H3": 0.62, "H4": 0.1, "H5": 0.11, "H6": 0.67, "H7": 0.11, "H8": 0.61, "H9": 0.1, "H10": 0.11, "H11": 0.1, "H12": 0.05, "H13": 0.1, "C1": 0.51, "C2": 0.0, "C3": -0.03, "C4": 0.52, "C5": 0.57, "C6": 1.73, "C7": -0.02, "C8": -0.02, "C9": 0.0, "C10": 0.55, "C11": -0.01, "C12": -0.04, "C13": -0.03, "C14": -0.7, "O1": -1.28, "O2": -1.26, "O3": -1.49, "O4": -1.25, "O5": -1.49, "O6": -1.49}, "mean_basin_volumes_Å3": {"N": 12.1, "H": 4.9, "Cu": 10.3, "C": 9.5, "P": 3.4, "O": 17.3}}, "ground_state": {"method": "r²SCAN+rVV10", "program": "our DFT code", "energy_above_hull_meV_per_atom": 198, "magnetic_order": "antiferromagnetic", "kind_of_order_is_decided_in_this_method": false}, "notes_on_the_results": {"notes": ["The basins leave out 2% of the cell, where the density is under 0.001 electrons per bohr³.", "The remaining notes are on the crystal's structure and ground state.", "Its volume ends 5% smaller than in the measured structure from which it began. The calculation leaves out thermal and zero-point expansion.", "The magnetic order is undecided, since the lowest states are too close to rank with confidence.", "The gap depends on the order: in r²SCAN+rVV10 and on the same k-points, another state, with a net moment of 1.0 μB per formula unit, has a gap that is 0.07 eV narrower."]}, "run_times": {"this_property": ["Our DFT code, r²SCAN+rVV10 single point with Bader charges (74 atoms, 60 k-points, spin-polarised): 5.3 min on 16 vCPUs (Intel Xeon)."]}}